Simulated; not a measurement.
{"formula": "Ti4SnN2Se", "space_group": "P-6m2", "property": "optical response and colour of a metal", "method": {"name": "r²SCAN", "program": "dft", "known_error": "In our tests on 21 metals, its reflectance near 633 nm missed the measured one by 4 percentage points in the median, but by 19 to 28 in copper, TiN and AuAl₂, and in an earlier test by 38 in VN."}, "notes": ["The spectrum is that of independent particles, without local fields or spin–orbit coupling. The free electrons' damping isn't calculated, but taken as 0.1 eV. The transitions between bands are smeared by 0.1 eV, and their lifetimes, which would smooth peaks and dips, are left out.", "A reflectance is a flat surface's at normal incidence, and the colour is that of its mirror reflection in daylight. They and ε are means over polarisations. The film is free-standing and has that mean ε, and the sunlight is AM1.5G. The sphere is far smaller than the wavelength, and a value for a range is a mean over photon energy.", "The lowest plasmon is taken as the first energy at which ε₁ rises through zero with an ε₂ under 2, or under 5 if that zero is sharp. The strongest peak of energy loss can lie far higher. Over 8 eV ε₁ often grazes zero, so the plasmon can be many eV wide, and another zero could have counted. Its energy hasn't been tested against measurement."], "values": {"unscreened_plasma_energy_of_free_electrons_eV": 4.3, "least_unscreened_plasma_energy_over_polarisations_eV": 2.69, "polarisation_of_plasmon_and_onset": "across c", "lowest_plasmon_eV": 16.04, "interband_onset_eV": null, "reflectance_percent": {"450 nm": 46, "550 nm": 47, "633 nm": 53, "650 nm": 53}, "permittivity_at_633_nm": {"ε1": -0.92, "ε2": 18}, "interband_ε2": {"0.5 eV": 47, "0.75 eV": 28, "1 eV": 30, "1.25 eV": 30, "1.5 eV": 21, "2 eV": 17, "3 eV": 11, "5 eV": 7.9}, "plasmonic_quality_−ε1/ε2_at_633_nm": 0.05, "colour_CIELAB": {"L*": 76, "a*": 2, "b*": 3, "C*": 4}, "sunlight_absorbed_by_an_opaque_piece_percent": 43, "daylight_through_a_10_nm_film_percent": 29, "width_of_hyperbolic_range_eV": 0.0, "absorption_of_a_small_sphere_in_water_um2_per_um3": {"400 to 700 nm": 17, "700 to 1350 nm": 5.7}, "mean_interband_ε2_from_800_to_2500_nm": 30}, "structure": {"cell": {"a": 3.212, "c": 12.379}, "sites": [["Ti", "2g", 0, 0, 0.3509], ["Ti", "2h", "1/3", "2/3", 0.1858], ["Sn", "1a", 0, 0, 0], ["N", "2i", "2/3", "1/3", 0.2675], ["Se", "1d", "1/3", "2/3", 0.5]], "relaxed_in": "r²SCAN", "starting_structure": "a calculated one from the Open Quantum Materials Database"}, "ground_state": {"method": "r²SCAN", "program": "dft", "energy_above_hull_meV_per_atom": 43, "magnetic_order": "none"}, "notes_on_the_results": {"notes": ["The free electrons' plasma energy is 4.30 eV (4.9 across c and 2.7 along c). The plasmon is given for light polarised across c, where the crystal conducts best. That polarisation's ε₁ first rises through zero at 2.26 eV, but with an ε₂ of 13 that is too damped to count as a plasmon. The lowest zero that is sharp, or has little loss, is the plasmon at 16.04 eV.", "For light polarised across c, the ε₂ of the transitions between bands is already over 1 at 0.3 eV, the lowest energy that is looked at, so no onset is given. A clear window, in which it stays under 1 just above the plasmon, is looked for only where the plasmon lies under 5 eV.", "The absorption of a small sphere of it in water has no strong, clear peak between 0.5 and 5 eV, but rises to 60 μm² per μm³ by 5 eV. The sphere's plasmon needs ε₁ near −3.5 and a small ε₂.", "From 0.87 eV to 1.80 eV, ε₁ is negative for one polarisation and positive for another, and that is the widest of several such stretches. But to count as hyperbolic it has to be larger in size than ε₂ in both, and no such range is 0.05 eV wide. Within that stretch it comes nearest at 1.25 eV, where ε is −9.1 + 32i across c and 8.0 + 28i along c."]}, "run_times": {"this_property": ["r²SCAN single point with independent-particle optics (8 atoms, 784 k-points, 101 bands, k·p interpolation between the k-points): 83 s on 4 vCPUs (AMD EPYC)."]}}